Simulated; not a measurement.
{"formula": "CaFeIrC2", "space_group": "Cm", "property": "relaxed structure and formation energy", "method": {"name": "r²SCAN", "program": "dft", "known_error": "On magnetic metals in our tests, it missed measured formation enthalpies by 0.08 eV per atom and volumes by 2% on average. Its competing phases and elements may have used any of our builds. Put on one zero, their energies agreed within 0.13 meV per atom in nine of ten, but about one magnetic run in fifty ended in another state."}, "notes": ["The values with spin–orbit coupling rest on a further run, with no atom moved and the spins started along c. All the others leave it out.", "The hull is built from a list of measured and predicted phases of these elements, in the same method. Most of those were relaxed by a learned potential and then loosely by DFT, which in a few left the potential's cell as it was.", "In our tests the cohesive energies of 22 transition metals missed by 0.4 eV per atom on average, and a compound carries its elements' errors in proportion.", "The states at the Fermi level are averaged over about 0.1 eV.", "A label such as C1 counts that element's sites, in the structure's order.", "Our list of phases has no other structure of this formula, so none was compared.", "r²SCAN puts the magnetic metals Cr, Fe and Co too low in energy beside many of their compounds, so one that has been made can seem unstable, most of all where that element is among its competing phases. In our tests, the formation energies of CoSb, Co₂P, Zr₂Co, HfCo₂, FeGe, FeSi and Cr₃Si lay about 0.1 to 0.2 eV per atom above measured ones, but those of Pt's alloys with Cr or Fe (CrPt₃, FePt, FePt₃ and Fe₃Pt) lay about as far below.", "r²SCAN can give a metal moments that are too large, or that the real one lacks, and can choose the wrong order."], "caution": "Some of these results are doubtful; see the notes after them.", "values": {"formation_energy_eV_per_atom": 0.149, "energy_above_hull_meV_per_atom": 395, "cohesive_energy_eV_per_atom": 5.67, "band_gap_eV": 0.0, "states_at_fermi_level_per_eV_per_atom": 0.23, "unenhanced_sommerfeld_coefficient_mJ_per_K2_per_mol_of_atoms": 0.53, "density_g_per_cm3": 7.69, "volume_Å3_per_atom": 13.48, "magnetic_order": "antiferromagnetic", "kind_of_order_is_decided_in_this_method": true, "net_moment_μB_per_formula_unit": 0.0, "formation_energy_with_spin_orbit_eV_per_atom": 0.155, "band_gap_with_spin_orbit_eV": 0.0, "states_at_fermi_level_with_spin_orbit_per_eV_per_atom": 0.23, "dimensions_of_bonding": 3, "is_polar": true, "nearest_neighbours_Å": {"Fe–C": 1.88, "Ir–C": 2.0, "Ca–C": 2.74}, "neighbours": {"Ca": "8 C at 2.74 to 3.36 Å, 4 Fe (1 at 2.97, 1 at 3.11 and 2 at 3.26 Å) and 4 Ir (1 at 3.01, 2 at 3.19 and 1 at 3.21 Å) [2 more C at 3.48 to 3.56 Å]", "Fe": "4 C (1 at 1.88, 2 at 1.91 and 1 at 2.49 Å), 4 Ir (2 at 2.56 and 2 at 2.58 Å) and 4 Ca (1 at 2.97, 1 at 3.11 and 2 at 3.26 Å)", "Ir": "4 C (2 at 2.00, 1 at 2.02 and 1 at 2.19 Å), 4 Fe (2 at 2.56 and 2 at 2.58 Å) and 4 Ca (1 at 3.01, 2 at 3.19 and 1 at 3.21 Å)", "C1": "2 Fe at 1.88 and 2.49 Å, 2 Ir at 2.00 Å and 4 Ca (2 at 2.74 and 2 at 3.36 Å)", "C2": "2 Fe at 1.91 Å, 2 Ir at 2.02 and 2.19 Å and 4 Ca (2 at 3.06 and 2 at 3.07 Å)"}, "shortest_distances_of_other_pairs_Å": {"Ca–Ca": 3.52, "Fe–Fe": 3.52, "Ir–Ir": 3.52}, "lowest_mixture_of_other_formulas": [{"formula": "Ca2C3", "space_group": "C2/m", "share_of_atoms": 0.333, "formation_energy_eV_per_atom": -0.28, "structure_is_from": "our own calculations"}, {"formula": "Fe3Ir", "space_group": "P4/mmm", "share_of_atoms": 0.267, "formation_energy_eV_per_atom": -0.164, "structure_is_by_analogy": true}, {"formula": "CaIr2", "space_group": "P6_3/mmc", "share_of_atoms": 0.2, "formation_energy_eV_per_atom": -0.545, "structure_is_by_analogy": true}, {"formula": "C", "share_of_atoms": 0.2}], "energy_above_that_mixture_meV_per_atom": 395}, "structure": {"cell": {"a": 10.788, "b": 3.521, "c": 3.713, "beta": 107.14}, "sites": [["Ca", "2a", 0, 0, 0], ["Fe", "2a", 0.2337, 0, 0.7317], ["Ir", "2a", 0.7583, 0, 0.2496], ["C", "2a", 0.3446, 0, 0.2301], ["C", "2a", 0.6631, 0, 0.6421]], "relaxed_in": "r²SCAN", "before_relaxation": {"source": "a guess, made by putting other elements into a structure that a learned potential had relaxed, and scaling its cell", "space_group": "I-4m2", "cell": {"a": 3.705, "c": 8.977}, "sites": [["Ca", "2a", 0, 0, 0], ["Fe", "2c", 0, 0.5, 0.25], ["Ir", "2d", 0, 0.5, 0.75], ["C", "4e", 0, 0, 0.3692]]}}, "notes_on_the_results": {"notes": ["DFT reaches this structure both by itself and after a learned potential has taken the relaxation's first steps. No distortion of lower symmetry was looked for, except any that an order of spins or orbitals brings, so the crystal may be unstable against one.", "The crystal's relaxation began in space group I-4m2 with 5 atoms in the primitive cell, and didn't keep that symmetry.", "Through its 8 C, Ca shares faces with 4 Ca, edges with 4 Ca, 4 Fe and 4 Ir, and corners with 8 Fe and 8 Ir. Through its 4 C, Fe shares edges with 4 Ca and 4 Ir, and corners with 8 Ca and 4 Fe (Fe–C–Fe 115 to 135°). Through its 4 C, Ir shares edges with 4 Ca and 4 Fe, and corners with 8 Ca and 4 Ir (Ir–C–Ir 123 to 124°).", "The formation energy is relative to fcc Ca, ferromagnetic bcc Fe, fcc Ir and graphite.", "Against the structure on which the magnetic orders were first compared, the lowest one's relaxation strains the crystal by up to 4.1% and shifts atoms by up to 0.31 Å.", "It has no gap, as the valence and conduction bands overlap, by at least 0.67 eV.", "With spin–orbit coupling it has no gap, as the valence and conduction bands overlap by at least 0.71 eV. Without it there is none, as they overlap by at least 0.67 eV. The two overlaps come from different k-points, so a change in them needn't all be the coupling's."]}, "run_times": {"relaxation_and_ground_state": ["The learned potential PET-OMat, first guess at the structure, which DFT may not use (5 atoms): 11 s on 4 vCPUs (AMD EPYC).", "r²SCAN single point, 22 runs: from 7 s (5 atoms, 147 k-points, spin-polarised) to 63 s (10 atoms, 392 k-points, spin-polarised, light settings) on 4 vCPUs (AMD EPYC), summing to 7.6 min.", "r²SCAN single point, 8 runs (10 atoms, spin-polarised): from 11 s (288 k-points, light settings) to 38 s (768 k-points) on 16 vCPUs (AMD EPYC), summing to 2.6 min.", "r²SCAN relaxation, 8 runs (5 atoms, spin-polarised): from 14 s (243 k-points, 2 steps) to 34 s (512 k-points, 7 steps) on 4 vCPUs (AMD EPYC), summing to 3.3 min.", "r²SCAN relaxation, 4 runs (spin-polarised): from 15 s (5 atoms, 1,600 k-points, 5 steps) to 50 s (10 atoms, 288 k-points, 15 steps) on 16 vCPUs (AMD EPYC), summing to 2.0 min.", "r²SCAN single point with band energies, 3 runs (10 atoms, 800 k-points, spin-polarised): from 26 s (bands at 15 k-points) to 52 s (bands at 451 k-points) on 16 vCPUs (AMD EPYC), summing to 1.8 min.", "r²SCAN single point with density of states (10 atoms, 150 k-points, 1,200-point k-mesh for the density of states, spin-polarised): 24 s on 16 vCPUs (AMD EPYC).", "r²SCAN+SOC single point with density of states (10 atoms, 150 k-points, 1,200-point k-mesh for the density of states): 56 s on 16 vCPUs (AMD EPYC).", "r²SCAN+SOC single point with band energies (10 atoms, 150 k-points, bands at 12 k-points): 29 s on 16 vCPUs (AMD EPYC).", "Together these used 2.9 vCPU-hours."]}}